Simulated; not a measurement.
{"series": "Planar faults in Co (hcp)", "what_changes": "the fault", "about": "These values are gathered from the members' own records, and the series may have further members that aren't given here. A pair of members is compared in the methods that have both. The methods disagree on it if two put it in opposite orders, each by more than any stated margin, and it's otherwise too close to tell if one is within that margin. Signs are counted likewise. A percentage is null where the mean size is within the margin. Agreement between methods doesn't show that they're right.", "quantities": [{"quantity": "the specific resistance at 300 K, in fΩ m²", "methods_and_checks": ["A resistance is from the Landauer transmission, and leaves out the perfect crystals' ballistic one. In a magnet each spin's resistance is found alone, and the two are combined in parallel. This method missed its lab check. Aluminium's coherent twin resisted 9 times as much as in its one measurement, in each of two programs. Stacking faults in Al and Au differed from uncertain measurements by a factor of 1.5 on average. These energies haven't been compared with measurements."], "members": [{"member": "I1 stacking fault on (0 0 0 1), with the vector 1/6[2 0 -2 3]"}, {"member": "I2 stacking fault on (0 0 0 1), with the vector 1/3[1 0 -1 0]"}]}, {"quantity": "the energy, in J/m²", "methods_and_checks": ["A resistance is from the Landauer transmission, and leaves out the perfect crystals' ballistic one. In a magnet each spin's resistance is found alone, and the two are combined in parallel. This method missed its lab check. Aluminium's coherent twin resisted 9 times as much as in its one measurement, in each of two programs. Stacking faults in Al and Au differed from uncertain measurements by a factor of 1.5 on average. These energies haven't been compared with measurements."], "members": [{"member": "I1 stacking fault on (0 0 0 1), with the vector 1/6[2 0 -2 3]"}, {"member": "I2 stacking fault on (0 0 0 1), with the vector 1/3[1 0 -1 0]"}]}]}